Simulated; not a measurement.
{"formula": "Bi2Ga4O9", "space_group": "Pbam", "property": "surface energy and band edges", "of": {"face": "(0 1 0)", "termination": "Bi (out of BiGa), with 2 O at 0.30 Å, Ga (out of BiGa) at 1.38 Å, O at 1.97 Å, O at 2.17 Å, Ga2O at 2.74 Å, O at 3.31 Å, O at 3.51 Å, BiGa at 4.13 Å, 2 O at 4.46 Å, 2 O at 5.17 Å, BiGa at 5.51 Å and O at 6.12 Å beneath it as cut"}, "method": {"name": "r²SCAN on a slab, with HSE06 for the band edges that are marked so", "program": "dft", "known_error": "In our tests on ten faces, ionisation energies were on average 0.4 eV off in HSE06 and 0.8 in r²SCAN, and up to 1.1 and 1.7 too low (MgO), and seven faces' affinities 0.3 and 0.4 eV off on average, and up to 0.9 and 1.2; the surface energy is untested."}, "notes": ["The band edges are the crystal's own, and leave out the face's states in the gap.", "The cut isn't flat, but goes round some atoms.", "The slab is bare and stoichiometric. A learned potential (PET-OMat) chose its cut and starting positions, from which r²SCAN relaxed it, with its middle held. A reconstruction may have been missed.", "The remaining notes are on the crystal's structure and ground state.", "With spin–orbit coupling a gap in r²SCAN is usually too narrow, so it needn't be nearer the real one than the gap without."], "caution": "Some of these results are doubtful; see the notes after them.", "structure": {"cell": {"a": 7.965, "b": 8.311, "c": 5.906}, "sites": [["Bi", "4g", 0.1748, 0.3297, 0], ["Ga", "4e", 0, 0, 0.2582], ["Ga", "4h", 0.1493, 0.6632, 0.5], ["O", "2d", 0, 0.5, 0.5], ["O", "4g", 0.1473, 0.0685, 0], ["O", "4h", 0.1321, 0.0926, 0.5], ["O", "8i", 0.1301, 0.7929, 0.2433]], "relaxed_in": "r²SCAN", "starting_structure": "a measured one from the Crystallography Open Database", "slab": {"atoms": 90, "thickness_A": 24.9, "surface_cell": {"a": 5.91, "b": 7.96, "gamma": 90.0}}}, "values": {"surface_energy_J_per_m2": 0.77, "ionisation_energy_eV": 6.24, "electron_affinity_eV": 2.82, "ionisation_energy_hse06_eV": 6.79, "electron_affinity_hse06_eV": 2.55, "gap_at_face_eV": 3.08, "filled_surface_states_above_valence_top_eV": 0.35, "tensile_surface_stress_averaged_over_directions_N_per_m": 1.4, "outer_atoms_move_out_from_slab_middle_A": {"Bi": -0.09}}, "ground_state": {"method": "r²SCAN", "program": "dft", "energy_above_hull_meV_per_atom": 0, "magnetic_order": "none"}, "notes_on_the_results": {"notes": ["Relaxed in a learned potential, the crystal itself gains a little by distorting, which may have lowered this surface energy by up to 0.03 J/m².", "The cut breaks 8.5 Ga–O (2.01 Å) and 4.3 Bi–O (2.44 Å) bonds per nm², besides 8.5 Bi–O (3.00 Å) contacts, for the two new faces together.", "The values leave out spin–orbit coupling, which takes the crystal's gap from 3.43 to 3.27 eV, and can move both band edges.", "The remaining notes are on the crystal's structure and ground state.", "The ground state's band edges weren't searched for again with spin–orbit coupling, so its gap with that may be too wide.", "Without spin–orbit coupling, a wide gap in r²SCAN of an oxide of Bi is typically within about 10% of the measured edge of absorption."]}, "run_times": {"this_property": ["The learned potential PET-OMat, first guess at the structure, which DFT may not use (30 atoms): 7 s on 4 vCPUs (Intel Xeon).", "The learned potential PET-OMat, screening and relaxations of candidate slabs, 3 runs (at most 128 atoms): from 2.0 min (1 face) to 11 min (13 faces) on 16 vCPUs, summing to 17 min.", "r²SCAN relaxation in a fixed cell, 6 runs (cell with vacuum): from 33 s (60 atoms, 6 k-points, 6 steps) to 2.9 min (150 atoms, 6 k-points, 7 steps) on 16 vCPUs (AMD EPYC), summing to 8.3 min.", "r²SCAN single point, 6 runs (cell with vacuum): from 27 s (60 atoms, 12 k-points) to 1.7 min (150 atoms, 6 k-points) on 16 vCPUs (AMD EPYC), summing to 5.4 min.", "r²SCAN single point, 5 runs: from 17 s (30 atoms, 36 k-points) to 67 s (60 atoms, 6 k-points, cell with vacuum) on 4 vCPUs (AMD EPYC), summing to 3.2 min.", "r²SCAN single point with band energies, 3 runs (cell with vacuum): from 2.0 min (90 atoms, 12 k-points, bands at 22 k-points) to 4.8 min (150 atoms, 6 k-points, bands at 14 k-points) on 16 vCPUs (AMD EPYC), summing to 9.1 min.", "r²SCAN single point with band energies, 2 runs (30 atoms, bands at 1 k-point): 16 s (16 k-points) and 20 s (24 k-points) on 4 vCPUs (AMD EPYC).", "HSE06 single point with band energies (30 atoms, 16 k-points, bands at 2 k-points): 43 s on 16 vCPUs (Intel Xeon).", "HSE06 single point, 2 runs (60 atoms, 6 k-points, cell with vacuum): 19 to 24 min each on 16 vCPUs (AMD EPYC).", "Together these used 23 vCPU-hours.", "These runs were for 3 cuts of its faces together."]}}